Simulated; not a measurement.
{"material": "amorphous Si₁O₀.₄₄N₁.₀₄ on InGaAs₂", "family": "amorphous insulators on silicon, germanium and other cubic channels", "design": {"channel": "InGaAs2", "host": "Si", "guest": null, "share": 0.5, "nitrogen": 0.7}, "what": "one periodic stack of amorphous Si₁O₀.₄₄N₁.₀₄ and InGaAs₂(001), with two interfaces", "formula": "Ga24In24As40N82O35Si73", "method": "A stack is periodic, with two abrupt interfaces on InGaAs₂(001), and has no native oxide, interlayer, hydrogen or fixed charge. Both of the channel's faces end in Ga and In. The insulator has just enough extra anions to take the electrons of the faces' cut bonds. The channel is an unstrained, ordered cell of eight atoms, and not a random alloy. The insulator was melted and quenched between the faces by the learned potential PET-MAD, with every mass set to 25 u, under restraints that keep the channel whole, its back bonds free of anions, the anions apart and the film unpolarised. Then r²SCAN relaxed it for up to about eight steps at one k-point, with the channel's inner planes held, and lined up the two sides by the potentials at their atoms. The insulator's edges are medians over 5 cells of the glass alone, which PET-MAD quenched and r²SCAN relaxed. They are from PBE0 with 1/ε∞ of exact exchange, in one snapshot of PET-MAD's zero-point and 300 K vibrations. The channel's edges are HSE06's at r²SCAN's lattice, with the valence edge raised as spin–orbit coupling raises r²SCAN's. The code is our DFT code, but for the channel's lattice and spin–orbit shift and the glass's ε∞, which are VASP's.", "check_against_measurements": {"summary": "This method failed its check, against internal photoemission from one group on 12 channels and photoemission from seven groups on silicon. Between channels, a change in the insulator's conduction edge over the channel's valence edge was 0.68 eV off (root mean square), where 0.5 was allowed and predicting no change gives 0.70. A change of insulator was 0.69 eV off for electrons, against 0.64, and 0.87 for holes, against 0.92. Without silica, both were about twice as far off as predicting no change. Against internal photoemission, the conduction edges of insulators other than silica lay 0.5 eV too low on silicon, on average, and 0.5 eV too high on germanium. Barriers for holes were 0.7 eV too high on average, and Al₂O₃'s and HfO₂'s on silicon 0.9 to 2.3 eV too high. Nine of the alloy channels weren't compared, SiGe among them. The channel's gap, which the barrier for electrons subtracts, is unchecked, as are the density, the permittivity and the bonds.", "properties": {}}, "caveats": ["The potential feels no long-range field, and it sets where the ions near the interface end up, and so the interface's dipole. Melting eight pairs again in r²SCAN moved their mean barriers by up to 0.7 eV, and the standard errors leave that out.", "A stack has a gap if r²SCAN gives it over 0.3 eV at its one k-point. The others are averaged in, and the mean is unsound if they are the majority.", "By our own rule, a cell is partly crystallised if its cations' strongest Bragg peak is over half a perfect crystal's. Glassy ones have 0.15 to 0.4 of it, and some lie between.", "The hybrid's gaps of these glasses can miss those of real films by about 2 eV either way. Silica's is 9.9 eV against a measured 8.9 (Afanas'ev and Stesmans, 2000)."], "this_stack": {"electron_barrier_ev": null, "hole_barrier_ev": null, "r2scan_gap_at_one_k_point_ev": 0.013}, "mean_of_all_stacks": {"electron_barrier_ev": null, "hole_barrier_ev": null, "percent_with_a_gap": 20.0}, "partly_crystallised": false, "strongest_bragg_peak_of_the_cations": 0.164, "mean_atom_of_the_channel_faces": {"bonds_to_insulator_anions": 1.625, "bonds_to_insulator_cations": 0.125, "bonds_along_the_face": 0.125, "share_with_under_four_bonds": 0.312}, "largest_force_left_ev_angstrom": 0.065, "quench_ps": 13.8, "structure_from_learned_potential": {"lattice_angstrom": [[11.782, 0.0, 0.0], [0.0, 11.782, 0.0], [0.0, 0.0, 33.657]], "sites_fractional": [["Ga", 0.008, 0.0328, 0.4456], ["In", 0.2442, 0.2572, 0.432], ["Ga", 0.0152, 0.6334, 0.4428], ["In", 0.2569, 0.7958, 0.4396], ["Ga", 0.4807, 0.9804, 0.4404], ["In", 0.7133, 0.2645, 0.4534], ["Ga", 0.4725, 0.4772, 0.4242], ["In", 0.7538, 0.7483, 0.4375], ["As", 0.104, 0.3881, 0.3957], ["As", 0.396, 0.129, 0.3953], ["As", 0.1086, 0.8977, 0.3953], ["As", 0.3769, 0.6401, 0.3959], ["As", 0.6239, 0.3745, 0.3936], ["As", 0.876, 0.144, 0.4017], ["As", 0.6093, 0.8716, 0.3966], ["As", 0.8896, 0.6485, 0.3862], ["Ga", 0.0014, 0.2512, 0.3524], ["In", 0.2542, 0.0076, 0.3505], ["Ga", 0.0093, 0.7664, 0.3473], ["In", 0.246, 0.4977, 0.3507], ["Ga", 0.5021, 0.2506, 0.3487], ["In", 0.7571, 0.0058, 0.3542], ["Ga", 0.5028, 0.7478, 0.35], ["In", 0.7589, 0.5051, 0.3491], ["As", 0.1151, 0.125, 0.3063], ["As", 0.385, 0.375, 0.3063], ["As", 0.1151, 0.625, 0.3063], ["As", 0.385, 0.875, 0.3063], ["As", 0.6151, 0.125, 0.3063], ["As", 0.885, 0.375, 0.3063], ["As", 0.6151, 0.625, 0.3063], ["As", 0.885, 0.875, 0.3063], ["Ga", 0.0, 0.0, 0.2625], ["In", 0.25, 0.25, 0.2625], ["Ga", 0.0, 0.5, 0.2625], ["In", 0.25, 0.75, 0.2625], ["Ga", 0.5, 0.0, 0.2625], ["In", 0.75, 0.25, 0.2625], ["Ga", 0.5, 0.5, 0.2625], ["In", 0.75, 0.75, 0.2625], ["As", 0.1151, 0.375, 0.2188], ["As", 0.385, 0.125, 0.2188], ["As", 0.1151, 0.875, 0.2188], ["As", 0.385, 0.625, 0.2188], ["As", 0.6151, 0.375, 0.2188], ["As", 0.885, 0.125, 0.2188], ["As", 0.6151, 0.875, 0.2188], ["As", 0.885, 0.625, 0.2188], ["Ga", 0.0, 0.25, 0.175], ["In", 0.25, 0.0, 0.175], ["Ga", 0.0, 0.75, 0.175], ["In", 0.25, 0.5, 0.175], ["Ga", 0.5, 0.25, 0.175], ["In", 0.75, 0.0, 0.175], ["Ga", 0.5, 0.75, 0.175], ["In", 0.75, 0.5, 0.175], ["As", 0.1151, 0.125, 0.1313], ["As", 0.385, 0.375, 0.1313], ["As", 0.1151, 0.625, 0.1313], ["As", 0.385, 0.875, 0.1313], ["As", 0.6151, 0.125, 0.1313], ["As", 0.885, 0.375, 0.1313], ["As", 0.6151, 0.625, 0.1313], ["As", 0.885, 0.875, 0.1313], ["Ga", 0.0062, 0.9901, 0.0882], ["In", 0.2558, 0.2456, 0.088], ["Ga", 0.9975, 0.5031, 0.0839], ["In", 0.2491, 0.7497, 0.0838], ["Ga", 0.4993, 0.9949, 0.0891], ["In", 0.7536, 0.2516, 0.0875], ["Ga", 0.497, 0.5032, 0.0927], ["In", 0.756, 0.7474, 0.0852], ["As", 0.1242, 0.372, 0.0414], ["As", 0.3833, 0.1107, 0.0459], ["As", 0.1174, 0.8784, 0.0395], ["As", 0.3873, 0.6086, 0.0461], ["As", 0.615, 0.3891, 0.053], ["As", 0.8876, 0.1156, 0.0491], ["As", 0.6108, 0.8706, 0.0451], ["As", 0.8763, 0.6204, 0.0371], ["Ga", 0.0524, 0.1922, 0.0164], ["In", 0.2156, 0.0437, 0.994], ["Ga", 0.0115, 0.7378, 0.9965], ["In", 0.3005, 0.4491, 0.9998], ["Ga", 0.5213, 0.2379, 0.0162], ["In", 0.719, 0.0252, 0.0062], ["Ga", 0.5226, 0.7177, 0.0033], ["In", 0.6894, 0.5308, 0.9981], ["Si", 0.2322, 0.382, 0.7835], ["Si", 0.9286, 0.7324, 0.6571], ["Si", 0.6935, 0.2527, 0.9506], ["O", 0.4466, 0.084, 0.8767], ["O", 0.2764, 0.9873, 0.5451], ["Si", 0.0207, 0.3222, 0.7364], ["N", 0.4187, 0.9651, 0.6186], ["Si", 0.4451, 0.7587, 0.867], ["N", 0.9655, 0.4019, 0.54], ["Si", 0.57, 0.282, 0.6413], ["N", 0.3508, 0.3085, 0.9002], ["Si", 0.3163, 0.6772, 0.5741], ["Si", 0.3941, 0.5292, 0.906], ["Si", 0.9856, 0.9718, 0.6938], ["N", 0.6487, 0.0028, 0.6596], ["Si", 0.5809, 0.5201, 0.6772], ["Si", 0.9542, 0.8408, 0.5079], ["N", 0.8704, 0.9605, 0.8896], ["O", 0.2563, 0.1123, 0.7459], ["N", 0.8462, 0.0117, 0.6871], ["Si", 0.4353, 0.6518, 0.7348], ["O", 0.6805, 0.9356, 0.8131], ["Si", 0.8237, 0.9882, 0.5257], ["N", 0.6755, 0.7206, 0.7802], ["Si", 0.9276, 0.5407, 0.7246], ["Si", 0.5225, 0.8914, 0.7366], ["O", 0.7705, 0.2904, 0.5669], ["N", 0.8725, 0.6177, 0.5488], ["N", 0.0692, 0.605, 0.9129], ["N", 0.6613, 0.1885, 0.9951], ["O", 0.6589, 0.5782, 0.7103], ["O", 0.7814, 0.2222, 0.6864], ["Si", 0.4453, 0.2933, 0.4985], ["O", 0.7204, 0.6273, 0.482], ["O", 0.8593, 0.8808, 0.7593], ["N", 0.5094, 0.2714, 0.839], ["N", 0.7143, 0.4019, 0.9547], ["Si", 0.1513, 0.6795, 0.5136], ["O", 0.0615, 0.2002, 0.6185], ["O", 0.2184, 0.917, 0.7088], ["N", 0.2241, 0.9122, 0.7923], ["O", 0.8346, 0.4123, 0.648], ["Si", 0.8361, 0.3008, 0.8862], ["Si", 0.4259, 0.4448, 0.5833], ["O", 0.104, 0.7288, 0.7929], ["N", 0.5103, 0.4597, 0.9249], ["Si", 0.081, 0.1981, 0.5126], ["Si", 0.3623, 0.2244, 0.6342], ["N", 0.9633, 0.1652, 0.5435], ["Si", 0.7684, 0.109, 0.6553], ["N", 0.3885, 0.4934, 0.8551], ["N", 0.477, 0.8764, 0.7855], ["Si", 0.1124, 0.1694, 0.662], ["Si", 0.5808, 0.2648, 0.7948], ["N", 0.9194, 0.9743, 0.4887], ["N", 0.3871, 0.36, 0.5432], ["Si", 0.7701, 0.3614, 0.6863], ["N", 0.8122, 0.2024, 0.9238], ["N", 0.3329, 0.5527, 0.6052], ["Si", 0.1783, 0.6101, 0.9478], ["Si", 0.6508, 0.4577, 0.9126], ["Si", 0.3001, 0.2446, 0.548], ["N", 0.138, 0.0915, 0.4825], ["Si", 0.0109, 0.5262, 0.8793], ["Si", 0.7802, 0.4875, 0.8576], ["Si", 0.7454, 0.1638, 0.5829], ["O", 0.4126, 0.7934, 0.9747], ["Si", 0.9591, 0.4776, 0.6537], ["O", 0.0318, 0.5359, 0.7588], ["O", 0.4756, 0.163, 0.6587], ["O", 0.0343, 0.562, 0.8354], ["Si", 0.6705, 0.7049, 0.7287], ["Si", 0.3736, 0.8274, 0.6156], ["O", 0.2924, 0.3143, 0.819], ["N", 0.4194, 0.6706, 0.9057], ["N", 0.5673, 0.2329, 0.9232], ["Si", 0.9598, 0.3942, 0.4882], ["N", 0.6728, 0.0986, 0.8674], ["O", 0.1158, 0.3242, 0.773], ["Si", 0.4262, 0.429, 0.7413], ["N", 0.9143, 0.7382, 0.476], ["N", 0.2094, 0.751, 0.9352], ["N", 0.3528, 0.7495, 0.6595], ["N", 0.2262, 0.5237, 0.7965], ["Si", 0.8194, 0.7352, 0.5742], ["Si", 0.8774, 0.2907, 0.5382], ["O", 0.5236, 0.3439, 0.7581], ["N", 0.7975, 0.5209, 0.8089], ["N", 0.2443, 0.8059, 0.5914], ["O", 0.5337, 0.5239, 0.5679], ["N", 0.4348, 0.5499, 0.7715], ["O", 0.8367, 0.9603, 0.9704], ["Si", 0.1078, 0.8491, 0.8178], ["N", 0.7199, 0.0786, 0.5403], ["N", 0.5453, 0.6048, 0.639], ["N", 0.1572, 0.6645, 0.4644], ["N", 0.3012, 0.0394, 0.9436], ["N", 0.9905, 0.9367, 0.8159], ["N", 0.7107, 0.3717, 0.8751], ["N", 0.4459, 0.3448, 0.6231], ["N", 0.0918, 0.2236, 0.7083], ["N", 0.8281, 0.7472, 0.8435], ["Si", 0.8812, 0.7832, 0.7271], ["Si", 0.9307, 0.9895, 0.7748], ["N", 0.9835, 0.8231, 0.693], ["Si", 0.276, 0.0479, 0.4926], ["O", 0.0679, 0.3029, 0.4799], ["Si", 0.8491, 0.8755, 0.9337], ["Si", 0.1603, 0.8968, 0.5635], ["N", 0.0217, 0.5072, 0.6121], ["Si", 0.8505, 0.6155, 0.4978], ["N", 0.2577, 0.2048, 0.667], ["Si", 0.7123, 0.7265, 0.8812], ["Si", 0.6041, 0.8227, 0.8083], ["N", 0.0005, 0.4223, 0.7005], ["N", 0.2857, 0.5189, 0.9424], ["O", 0.2857, 0.6681, 0.5282], ["Si", 0.8417, 0.2157, 0.8026], ["Si", 0.9217, 0.8676, 0.8543], ["Si", 0.3884, 0.0378, 0.575], ["N", 0.5848, 0.7663, 0.8544], ["N", 0.9149, 0.3081, 0.7727], ["Si", 0.0999, 0.5921, 0.7942], ["O", 0.4976, 0.0483, 0.547], ["N", 0.708, 0.5795, 0.888], ["Si", 0.1841, 0.9919, 0.7487], ["O", 0.4087, 0.3747, 0.461], ["N", 0.6594, 0.1908, 0.621], ["N", 0.3565, 0.719, 0.8258], ["N", 0.3411, 0.9448, 0.4667], ["N", 0.7568, 0.7882, 0.6989], ["O", 0.074, 0.9939, 0.5818], ["N", 0.6486, 0.9592, 0.7374], ["N", 0.3362, 0.1652, 0.5891], ["O", 0.0945, 0.5849, 0.5412], ["N", 0.5355, 0.7489, 0.7215], ["O", 0.5957, 0.0122, 0.4767], ["Si", 0.7269, 0.9324, 0.6954], ["Si", 0.5915, 0.0954, 0.5144], ["Si", 0.3276, 0.8382, 0.7], ["O", 0.0711, 0.0353, 0.6632], ["O", 0.1198, 0.6164, 0.9916], ["N", 0.7388, 0.7904, 0.9238], ["N", 0.3266, 0.7487, 0.7412], ["O", 0.6806, 0.7097, 0.5799], ["Si", 0.805, 0.0951, 0.8831], ["N", 0.978, 0.8027, 0.9448], ["Si", 0.8003, 0.4029, 0.7749], ["N", 0.0933, 0.8185, 0.5272], ["Si", 0.341, 0.8179, 0.7877], ["Si", 0.5037, 0.0146, 0.6596], ["N", 0.8886, 0.7707, 0.6145], ["N", 0.8466, 0.3019, 0.4892], ["Si", 0.9868, 0.5264, 0.5655], ["Si", 0.8023, 0.6674, 0.7984], ["N", 0.3042, 0.3507, 0.7385], ["N", 0.8783, 0.1988, 0.8522], ["N", 0.8234, 0.0851, 0.7815], ["N", 0.9112, 0.4303, 0.8814], ["Si", 0.4553, 0.3211, 0.9324], ["Si", 0.3516, 0.7769, 0.9321], ["Si", 0.5644, 0.6473, 0.5902], ["Si", 0.4001, 0.6092, 0.649], ["N", 0.7198, 0.3005, 0.7962], ["Si", 0.08, 0.7613, 0.9118], ["N", 0.8529, 0.1014, 0.6103], ["N", 0.8013, 0.4455, 0.7275], ["N", 0.4357, 0.535, 0.6976], ["Si", 0.9906, 0.1086, 0.5908], ["Si", 0.3725, 0.0077, 0.9052], ["N", 0.3417, 0.1813, 0.5032], ["N", 0.5753, 0.2335, 0.4991], ["N", 0.9267, 0.606, 0.6789], ["N", 0.6241, 0.3812, 0.6734], ["Si", 0.237, 0.2285, 0.7187], ["Si", 0.3856, 0.3412, 0.8538], ["Si", 0.5566, 0.1722, 0.8759], ["N", 0.4383, 0.943, 0.6988], ["N", 0.039, 0.0066, 0.7418], ["Si", 0.354, 0.574, 0.8149], ["O", 0.588, 0.1313, 0.7812], ["O", 0.1653, 0.2481, 0.5469], ["N", 0.4486, 0.7387, 0.5842], ["N", 0.3847, 0.8706, 0.8935], ["N", 0.0632, 0.8161, 0.8663], ["Si", 0.6856, 0.0339, 0.7794], ["N", 0.8712, 0.6617, 0.7528], ["N", 0.9345, 0.5218, 0.4712], ["N", 0.842, 0.8557, 0.5431], ["O", 0.4196, 0.3168, 0.9808]]}, "structure_after_r2scan": {"lattice_angstrom": [[11.782, 0.0, 0.0], [0.0, 11.782, 0.0], [0.0, 0.0, 33.657]], "sites_fractional": [["Ga", 0.999, 0.0266, 0.4445], ["In", 0.2428, 0.2597, 0.4312], ["Ga", 0.0051, 0.623, 0.4394], ["In", 0.2477, 0.7883, 0.4382], ["Ga", 0.4707, 0.9762, 0.4378], ["In", 0.7016, 0.2551, 0.4512], ["Ga", 0.4694, 0.4768, 0.4245], ["In", 0.7447, 0.7432, 0.4351], ["As", 0.1007, 0.3873, 0.3946], ["As", 0.3908, 0.1293, 0.3941], ["As", 0.1017, 0.8951, 0.3942], ["As", 0.3759, 0.6391, 0.3957], ["As", 0.6178, 0.3731, 0.3925], ["As", 0.8714, 0.1432, 0.4007], ["As", 0.6043, 0.8697, 0.395], ["As", 0.883, 0.6498, 0.3832], ["Ga", 0.9993, 0.2496, 0.3518], ["In", 0.2509, 0.0051, 0.3506], ["Ga", 0.009, 0.7651, 0.3463], ["In", 0.2457, 0.4967, 0.3509], ["Ga", 0.4993, 0.2493, 0.3482], ["In", 0.7551, 0.0036, 0.3539], ["Ga", 0.5005, 0.7458, 0.349], ["In", 0.7554, 0.5016, 0.3491], ["As", 0.1151, 0.125, 0.3063], ["As", 0.385, 0.375, 0.3063], ["As", 0.1151, 0.625, 0.3063], ["As", 0.385, 0.875, 0.3063], ["As", 0.6151, 0.125, 0.3063], ["As", 0.885, 0.375, 0.3063], ["As", 0.6151, 0.625, 0.3063], ["As", 0.885, 0.875, 0.3063], ["Ga", 0.0, 0.0, 0.2625], ["In", 0.25, 0.25, 0.2625], ["Ga", 0.0, 0.5, 0.2625], ["In", 0.25, 0.75, 0.2625], ["Ga", 0.5, 0.0, 0.2625], ["In", 0.75, 0.25, 0.2625], ["Ga", 0.5, 0.5, 0.2625], ["In", 0.75, 0.75, 0.2625], ["As", 0.1151, 0.375, 0.2188], ["As", 0.385, 0.125, 0.2188], ["As", 0.1151, 0.875, 0.2188], ["As", 0.385, 0.625, 0.2188], ["As", 0.6151, 0.375, 0.2188], ["As", 0.885, 0.125, 0.2188], ["As", 0.6151, 0.875, 0.2188], ["As", 0.885, 0.625, 0.2188], ["Ga", 0.0, 0.25, 0.175], ["In", 0.25, 0.0, 0.175], ["Ga", 0.0, 0.75, 0.175], ["In", 0.25, 0.5, 0.175], ["Ga", 0.5, 0.25, 0.175], ["In", 0.75, 0.0, 0.175], ["Ga", 0.5, 0.75, 0.175], ["In", 0.75, 0.5, 0.175], ["As", 0.1151, 0.125, 0.1313], ["As", 0.385, 0.375, 0.1313], ["As", 0.1151, 0.625, 0.1313], ["As", 0.385, 0.875, 0.1313], ["As", 0.6151, 0.125, 0.1313], ["As", 0.885, 0.375, 0.1313], ["As", 0.6151, 0.625, 0.1313], ["As", 0.885, 0.875, 0.1313], ["Ga", 0.0056, 0.9904, 0.0868], ["In", 0.2549, 0.2447, 0.0877], ["Ga", 0.0014, 0.4999, 0.085], ["In", 0.2444, 0.7516, 0.0843], ["Ga", 0.4974, 0.9979, 0.0897], ["In", 0.7551, 0.2478, 0.0891], ["Ga", 0.4991, 0.5039, 0.0915], ["In", 0.7534, 0.7435, 0.0857], ["As", 0.122, 0.3696, 0.0407], ["As", 0.3775, 0.1049, 0.0448], ["As", 0.113, 0.8729, 0.0364], ["As", 0.3795, 0.6035, 0.0442], ["As", 0.6073, 0.3743, 0.0524], ["As", 0.8886, 0.1189, 0.0475], ["As", 0.6114, 0.8752, 0.0452], ["As", 0.879, 0.6161, 0.0372], ["Ga", 0.0583, 0.1877, 0.0133], ["In", 0.217, 0.036, 0.9908], ["Ga", 0.0071, 0.7313, 0.9923], ["In", 0.2948, 0.4394, 0.9963], ["Ga", 0.5143, 0.2261, 0.0125], ["In", 0.7267, 0.0249, 0.0051], ["Ga", 0.4716, 0.7597, 0.0118], ["In", 0.744, 0.4661, 0.0022], ["Si", 0.2144, 0.3713, 0.7809], ["Si", 0.9199, 0.7217, 0.653], ["Si", 0.6825, 0.2363, 0.9455], ["O", 0.4395, 0.0704, 0.871], ["O", 0.2639, 0.9796, 0.5415], ["Si", 0.0049, 0.3103, 0.7331], ["N", 0.4055, 0.956, 0.6152], ["Si", 0.4297, 0.75, 0.8642], ["N", 0.953, 0.3934, 0.5367], ["Si", 0.5554, 0.272, 0.638], ["N", 0.3391, 0.2942, 0.897], ["Si", 0.3049, 0.668, 0.5706], ["Si", 0.3852, 0.523, 0.9037], ["Si", 0.9693, 0.961, 0.6906], ["N", 0.6327, 0.9941, 0.6566], ["Si", 0.5639, 0.5095, 0.675], ["Si", 0.9411, 0.83, 0.5048], ["N", 0.8532, 0.9474, 0.8854], ["O", 0.2402, 0.1013, 0.7429], ["N", 0.8302, 0.0, 0.6829], ["Si", 0.4182, 0.6412, 0.7325], ["O", 0.6635, 0.9247, 0.8098], ["Si", 0.8094, 0.977, 0.5228], ["N", 0.6591, 0.7102, 0.7765], ["Si", 0.9137, 0.5311, 0.7211], ["Si", 0.5051, 0.8804, 0.7334], ["O", 0.7576, 0.2808, 0.5639], ["N", 0.8598, 0.6068, 0.5448], ["N", 0.0599, 0.5898, 0.9079], ["N", 0.651, 0.1762, 0.9898], ["O", 0.6418, 0.5668, 0.7081], ["O", 0.7685, 0.2126, 0.6821], ["Si", 0.4346, 0.286, 0.4965], ["O", 0.7089, 0.6157, 0.4771], ["O", 0.8428, 0.8711, 0.7543], ["N", 0.4948, 0.2625, 0.8346], ["N", 0.7081, 0.3853, 0.9497], ["Si", 0.1405, 0.67, 0.5102], ["O", 0.0485, 0.1905, 0.6154], ["O", 0.202, 0.9072, 0.7054], ["N", 0.2074, 0.9018, 0.7889], ["O", 0.8204, 0.4029, 0.6434], ["Si", 0.8234, 0.2882, 0.8815], ["Si", 0.4125, 0.4365, 0.5809], ["O", 0.0895, 0.7188, 0.788], ["N", 0.5, 0.4482, 0.9211], ["Si", 0.0685, 0.1898, 0.5102], ["Si", 0.3475, 0.2143, 0.6313], ["N", 0.9514, 0.1572, 0.5409], ["Si", 0.7536, 0.0978, 0.652], ["N", 0.3743, 0.484, 0.8532], ["N", 0.4604, 0.8642, 0.7822], ["Si", 0.0979, 0.1577, 0.6588], ["Si", 0.5634, 0.2541, 0.79], ["N", 0.9046, 0.9634, 0.4853], ["N", 0.3757, 0.352, 0.5403], ["Si", 0.7559, 0.3512, 0.6818], ["N", 0.7993, 0.1871, 0.9183], ["N", 0.3197, 0.544, 0.6018], ["Si", 0.1661, 0.5972, 0.9439], ["Si", 0.6411, 0.4479, 0.9093], ["Si", 0.2873, 0.2374, 0.545], ["N", 0.1255, 0.081, 0.4812], ["Si", 0.9991, 0.5114, 0.8746], ["Si", 0.7672, 0.4761, 0.8535], ["Si", 0.7317, 0.1543, 0.5799], ["O", 0.3874, 0.8067, 0.971], ["Si", 0.9448, 0.4672, 0.6501], ["O", 0.0192, 0.5249, 0.7544], ["O", 0.4608, 0.153, 0.6556], ["O", 0.0098, 0.5589, 0.8311], ["Si", 0.6525, 0.6954, 0.7252], ["Si", 0.3607, 0.8181, 0.6124], ["O", 0.2786, 0.3055, 0.816], ["N", 0.4076, 0.665, 0.9041], ["N", 0.5563, 0.2204, 0.9184], ["Si", 0.947, 0.3841, 0.4851], ["N", 0.6627, 0.0931, 0.859], ["O", 0.0988, 0.3114, 0.7703], ["Si", 0.4071, 0.4187, 0.7384], ["N", 0.9023, 0.7277, 0.4726], ["N", 0.1939, 0.7389, 0.9307], ["N", 0.3363, 0.7404, 0.6561], ["N", 0.2075, 0.5126, 0.7948], ["Si", 0.8085, 0.7234, 0.5709], ["Si", 0.8654, 0.2816, 0.5357], ["O", 0.5058, 0.3325, 0.7535], ["N", 0.7801, 0.5097, 0.8046], ["N", 0.2337, 0.7973, 0.5867], ["O", 0.5217, 0.5142, 0.5657], ["N", 0.415, 0.5383, 0.7688], ["O", 0.828, 0.9461, 0.9671], ["Si", 0.0911, 0.8377, 0.8137], ["N", 0.7071, 0.0691, 0.5373], ["N", 0.5294, 0.5954, 0.6368], ["N", 0.1469, 0.6549, 0.4609], ["N", 0.294, 0.0464, 0.9384], ["N", 0.9726, 0.9233, 0.8118], ["N", 0.698, 0.3608, 0.8713], ["N", 0.4311, 0.3347, 0.62], ["N", 0.0762, 0.2131, 0.7048], ["N", 0.811, 0.7361, 0.8393], ["Si", 0.8637, 0.7718, 0.723], ["Si", 0.9134, 0.9783, 0.7711], ["N", 0.9674, 0.8125, 0.6892], ["Si", 0.2641, 0.0399, 0.4901], ["O", 0.054, 0.2921, 0.4765], ["Si", 0.8368, 0.863, 0.9302], ["Si", 0.1465, 0.8874, 0.56], ["N", 0.0097, 0.4974, 0.6087], ["Si", 0.8381, 0.604, 0.494], ["N", 0.2431, 0.1925, 0.664], ["Si", 0.6975, 0.7153, 0.877], ["Si", 0.5878, 0.8114, 0.805], ["N", 0.9829, 0.4099, 0.6968], ["N", 0.2761, 0.5085, 0.9391], ["O", 0.2754, 0.6585, 0.5244], ["Si", 0.8238, 0.2039, 0.7979], ["Si", 0.905, 0.8534, 0.8501], ["Si", 0.3752, 0.0292, 0.5719], ["N", 0.5693, 0.7553, 0.8511], ["N", 0.8971, 0.297, 0.7681], ["Si", 0.0825, 0.5825, 0.7909], ["O", 0.4822, 0.0404, 0.543], ["N", 0.6963, 0.5687, 0.8841], ["Si", 0.1675, 0.9811, 0.7456], ["O", 0.4015, 0.3688, 0.4585], ["N", 0.6442, 0.1808, 0.6174], ["N", 0.3403, 0.7084, 0.8233], ["N", 0.33, 0.9401, 0.463], ["N", 0.7391, 0.7771, 0.6949], ["O", 0.0615, 0.9852, 0.5779], ["N", 0.6314, 0.9473, 0.7341], ["N", 0.3221, 0.1561, 0.5859], ["O", 0.0825, 0.5766, 0.5378], ["N", 0.5174, 0.7378, 0.7181], ["O", 0.5867, 0.0038, 0.4739], ["Si", 0.7105, 0.9218, 0.6921], ["Si", 0.5796, 0.0866, 0.5117], ["Si", 0.3107, 0.8273, 0.6971], ["O", 0.0539, 0.0244, 0.6594], ["O", 0.1079, 0.6044, 0.9874], ["N", 0.7252, 0.7798, 0.9197], ["N", 0.3096, 0.7381, 0.7383], ["O", 0.6705, 0.6971, 0.5784], ["Si", 0.7929, 0.0831, 0.8782], ["N", 0.9634, 0.787, 0.94], ["Si", 0.7837, 0.3932, 0.7711], ["N", 0.0817, 0.8097, 0.5231], ["Si", 0.3243, 0.8072, 0.785], ["Si", 0.488, 0.0047, 0.6569], ["N", 0.8855, 0.7585, 0.6096], ["N", 0.8338, 0.2929, 0.4868], ["Si", 0.9746, 0.5175, 0.562], ["Si", 0.7854, 0.6561, 0.7944], ["N", 0.285, 0.3411, 0.7353], ["N", 0.8635, 0.1865, 0.8469], ["N", 0.8055, 0.074, 0.7766], ["N", 0.8995, 0.4153, 0.876], ["Si", 0.4453, 0.3092, 0.9289], ["Si", 0.3336, 0.7716, 0.9284], ["Si", 0.5523, 0.6372, 0.5884], ["Si", 0.3839, 0.6002, 0.6462], ["N", 0.7026, 0.2895, 0.791], ["Si", 0.0651, 0.7457, 0.907], ["N", 0.839, 0.0915, 0.6069], ["N", 0.7879, 0.4348, 0.7233], ["N", 0.4182, 0.5241, 0.6946], ["Si", 0.9767, 0.0989, 0.588], ["Si", 0.363, 0.0012, 0.9011], ["N", 0.3281, 0.1759, 0.4996], ["N", 0.5632, 0.224, 0.4955], ["N", 0.9158, 0.5956, 0.6749], ["N", 0.6098, 0.3714, 0.6699], ["Si", 0.221, 0.2171, 0.7158], ["Si", 0.3725, 0.3321, 0.8507], ["Si", 0.545, 0.1634, 0.8707], ["N", 0.4217, 0.9317, 0.6953], ["N", 0.0226, 0.9961, 0.7382], ["Si", 0.3363, 0.5635, 0.8129], ["O", 0.5698, 0.1209, 0.7764], ["O", 0.1531, 0.2446, 0.5434], ["N", 0.437, 0.7289, 0.5813], ["N", 0.3668, 0.8633, 0.8894], ["N", 0.0466, 0.8027, 0.8619], ["Si", 0.6676, 0.023, 0.776], ["N", 0.8559, 0.6507, 0.749], ["N", 0.9224, 0.5106, 0.4669], ["N", 0.827, 0.8434, 0.5394], ["O", 0.4127, 0.3066, 0.9774]]}, "definitions": "The barrier for holes is the channel's valence edge less the insulator's, and that for electrons is the insulator's conduction edge less the channel's. By our own rule, the glass's valence edge passes over one filled level for every 20 anions, which in oxides usually puts it 0.2 to 0.7 eV under the highest, and with nitrogen can put it further. Its conduction edge passes over up to as many empty levels that are spread over fewer than ten atoms.", "notes_on_the_results": {"why_null": "Most of this design's stacks have no gap, so charge can cross their interfaces and pin the line-up. The mean barriers are left null, as are those of each stack with no gap."}, "run_times": ["r²SCAN and HSE06 on the channel's crystal in our DFT code (8 atoms): 279 s on 16 vCPUs (AMD EPYC).", "melt, quench and vibrations of the glass with PET-MAD, 6 runs (129 atoms): 2,822 to 3,154 s each on 4 vCPUs (AMD EPYC).", "r²SCAN relaxation of the glass in our DFT code, 5 runs (129 atoms): 83 to 142 s each on 16 vCPUs (AMD EPYC, Intel Xeon).", "levels of the glass in our DFT code, once with HSE06 and twice with dielectric-dependent PBE0, 5 runs (129 atoms): 141 to 441 s each on 16 vCPUs (AMD EPYC, Intel Xeon).", "r²SCAN relaxation of the glass in our DFT code, with no result: 363 s on 16 vCPUs (Intel Xeon).", "melt and quench of the insulator on the channel with PET-MAD, 10 runs (278 atoms): 580 to 1,343 s each on 16 vCPUs (AMD EPYC, Intel Xeon).", "r²SCAN relaxation of the stack in our DFT code, 10 runs (278 atoms): 230 to 910 s each on 16 vCPUs (AMD EPYC, Intel Xeon)."]}